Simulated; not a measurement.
{"formula": "In3GaP4", "space_group": "P-43m", "property": "point defect", "of": {"defect": "In vacancy"}, "method": {"name": "r²SCAN supercell at one k-point, searched from several starting structures in PBEsol, corrected for its size, and set against HSE06's band edges", "program": "VASP 6.6.1, with our DFT code for the band edges and the permittivity, and pydefect 0.10.1 for the correction", "known_error": "This sort of defect wasn't checked systematically, but donors' levels deeper than 0.1 eV were 0.4 eV from measured ones on average, and anion vacancies' 0.6 eV; formation energies were 0.5 eV off for Schottky and Frenkel pairs, nearly all in halides, and a like calculation of neutral oxygen vacancies was 0.8 eV off."}, "notes": ["The remaining notes are on the crystal's structure and ground state.", "The gap in r²SCAN is typically 20 to 30% too narrow, by our tests."], "caution": "Some of these results are doubtful; see the notes after them.", "values": {"host_band_gap_eV": 1.57, "stable_charges": [3, 1, -3], "further_charges_may_be_stable": true, "transition_levels": [{"charges": "+3/+1", "above_valence_band_eV": 0.26, "below_conduction_band_eV": 1.31}, {"charges": "+1/-3", "above_valence_band_eV": 1.07, "below_conduction_band_eV": 0.5}], "formation_energy_with_fermi_level_at_valence_band_top_eV": {"+3": 1.44, "+2": 1.91, "+1": 1.95, "0": 3.23, "-1": 4.48, "-2": 5.24, "-3": 6.25}, "formation_energy_with_fermi_level_in_mid_gap_eV": 2.74, "growth_for_these_energies": {"favours_the_defect": "most", "chemical_potentials_from_elements_at_0_K_eV": {"In": -0.76}, "in_equilibrium_with": ["the phases into which the crystal would decompose, in its place", "elemental P", "solid InP from the Materials Project"]}, "opposite_growth": {"chemical_potentials_from_elements_at_0_K_eV": {"In": 0.0}, "in_equilibrium_with": ["the phases into which the crystal would decompose, in its place", "elemental In"], "adds_to_formation_energy_eV": 0.75}, "capture_of_a_carrier": {"charge_before": -3, "captures": "hole", "zero_phonon_line_eV": 1.01, "relaxation_energy_eV": 0.09, "mean_phonon_energy_meV": null, "huang_rhys_factor": null, "classical_barrier_to_nonradiative_capture_eV": null, "emission_peak_if_radiative_eV": 0.91, "emission_width_at_300_K_eV": 0.16}}, "structure": {"cell": {"a": 5.792}, "sites": [["In", "3c", 0, 0.5, 0.5], ["Ga", "1a", 0, 0, 0], ["P", "4e", 0.2388, 0.2388, 0.2388]], "relaxed_in": "r²SCAN", "starting_structure": "a calculated one from the Alexandria database"}, "ground_state": {"method": "r²SCAN", "program": "our DFT code", "energy_above_hull_meV_per_atom": 19, "magnetic_order": "none"}, "notes_on_the_results": {"notes": ["Charges from +3 to −3 were calculated, in a supercell of 48 atoms whose images lie 10.0 Å apart. There, at one mean-value k-point, away from Γ, VASP relaxed 41 defect structures with PBEsol, and then, with r²SCAN, the best at each charge that the defect held. A relaxation stops, often at its first step in the second functional, once it is predicted to gain under 4 meV more in the first or 8 meV in the second, and that gain is counted. One that runs out of steps may have up to 50 meV left. The size correction (after Kumagai and Oba) uses a static permittivity of 12.5.", "Aligned by the mean electrostatic potential, HSE06's valence-band top lies 0.24 eV below r²SCAN's, and its conduction-band bottom 0.11 eV above r²SCAN's, whose gap is 1.22 eV with the supercell's settings. Unless it is said below, a deep level stays put while those edges move, so its depth changes by that edge's shift.", "The level (+3/+1) takes more than one electron at once (negative U), and there the charge +2 lies 0.22 eV higher. The level (+1/−3) takes more than one electron at once (negative U), and there the charge 0 lies 0.21 eV higher, −1 lies 0.38 eV higher and −2 lies 0.07 eV higher.", "At a charge of −3, its 4 nearest P (at first 2.55 Å away) move about 0.25 Å inwards. At a charge of +1, one P atom nearby moves 2.6 Å, into the empty site, and then has 3 P at 2.26 to 2.28 Å. At a charge of +3, one P atom nearby moves 2.6 Å, into the empty site, and then has 3 P at 2.24 to 2.27 Å.", "These energies put the crystal 19 meV per atom above its competing phases of other formulas, which is within the functional's error, so it is taken as level with them, which narrows the chemical potentials' range or fixes them.", "At a charge of −3 the defect can capture a hole from the valence-band top, which frees 1.01 eV. The atoms then move, by 1.7 amu^½ Å in mass-weighted distance, and give 0.09 eV to phonons, so the emission peaks at 0.91 eV. Of that relaxation, 0.02 eV is the correction for the cell's size, mostly for the ions' polarisation beyond it. The motion and its forces are only those within the cell. They relax too little within the cell for the phonons' energy to be told from noise, but by a classical estimate the band is 0.16 eV wide at half its height at 300 K. As it came, that energy is 23 meV, for a Huang–Rhys factor of 4.1, which is only for information. The two states' parabolas cross 2.2 eV up, which is the classical barrier to capture without light. Any error in HSE06's gap passes into these energies. This capture is at the level (−2/−3), 1.01 eV above the valence-band top and 0.56 eV below the conduction-band bottom. That isn't among the levels above, since the state at a charge of −2 misses being stable by 0.07 eV where it comes nearest. In that state, with one unpaired electron and 53% of the atoms' spin on two P, its 4 nearest P (at first 2.55 Å away) move about 0.25 Å inwards. With so little relaxation the barrier can't be told from noise either. In our tests in GaN, this method's emission peaks were 0.15 to 0.9 eV too low.", "At a charge of −1 or above, the vacancy's holes can bond the anions around it in many ways. So further starting structures brought those anions together, or moved one towards the empty site. The most promising new structures, if any, were also relaxed in r²SCAN, and count where it finds them clearly lower. A still lower one isn't ruled out. That near the valence-band top, and at so high a charge, (+3/+1) may not lie in the gap at all, given the error of the correction for the cell's size.", "The size correction reaches 2.0 eV, so the energy at a charge of −3 is less sure. At a charge of +1 and +3 it has in effect become P on In's site beside a vacancy of P. No barrier to that change was calculated, so a plain vacancy may persist, with other levels. Only the nearest neighbours are listed, so longer bonds may be left out."]}, "run_times": {"this_property": ["Our DFT code, r²SCAN single point (8 atoms, 54 k-points): 4 s on 4 vCPUs (Intel Xeon 6975P-C).", "Our DFT code, HSE06 single point with band energies (8 atoms, 5×5×5 k-mesh, bands at 2 k-points): 37 s on 16 vCPUs (AMD EPYC).", "Our DFT code, r²SCAN single point with band energies (8 atoms, 5×5×5 k-mesh, bands at 4 k-points): 7 s on 4 vCPUs (AMD EPYC).", "Our DFT code, r²SCAN DFPT Γ-point phonons, permittivity and Born charges with their ground state (8 atoms, 108 k-points, 500-point k-mesh for the density and further k-points of its own for the field's response): 28 s on 16 vCPUs (AMD EPYC).", "pydefect, finite-size charge corrections, 49 runs: 2 to 3 s each on 4 vCPUs, summing to 1.7 min.", "Its runs, timed or not, include those on the perfect crystal, and any on an element, but not those behind its hull of competing phases."]}}